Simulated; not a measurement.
{"formula": "NiI2", "space_group": "R-3m", "property": "the electronic and static permittivities, Born charges and optical vibrations at Γ", "method": {"name": "the dielectric response, starting from the crystal as relaxed in RPBE", "program": "our DFT code", "run_in": "RPBE", "as_run": ["Our DFT code calculated the response to a field and the vibrations at Γ by perturbation theory in RPBE, for the relaxed crystal, in its magnetic order."], "by_quantity": ["birefringence: RPBE, of the electrons alone, at long wavelengths; in size", "refractive index: RPBE, of the electrons alone, at long wavelengths"], "in_general": "Perturbation theory gives the electronic permittivity and, except in most magnets, the Born charges. Where it can't take the ground state's functional, another stands in. Harmonic vibrations give the ions' part. Against measurements, r²SCAN's electronic permittivity was typically 5% off (HSE06's 2%), at worst 31% high or 66% low, and the top frequency 3%. Across 120 crystals, r²SCAN's static permittivity was typically 4% off below 20, and 21% above. Our DFT code gives the electrons' response and force constants. A repeat uses VASP. Our own scripts take slopes where runs give only forces or Berry phases, impose symmetry and sum rules, find the modes, and apply Gonze and Lee's formulas.", "caveats": ["In our tests r²SCAN's ε∞ was 7% above measurement in GaAs, but 29% in Cu₂O, whose band edge has d states."]}, "notes": ["Our DFT code calculated the response to a field and the vibrations at Γ by perturbation theory in RPBE, for the relaxed crystal, in its magnetic order."], "caution": "Some of these results are doubtful; see the notes after them.", "structure": {"cell": {"a": 4.036, "c": 25.526}, "sites": [["Ni", "3a", 0, 0, 0], ["I", "6c", 0, 0, 0.2736]], "relaxed_in": "RPBE", "starting_structure": "a calculated one from the Materials Project"}, "values": {"electronic_permittivity": 5.67, "static_permittivity": 6.9, "refractive_index": 2.382, "birefringence": 1.023, "lowest_optical_vibration_at_Γ_in_cm⁻¹": 66, "highest_vibration_at_Γ_without_the_longitudinal_shift_in_cm⁻¹": 155, "highest_vibration_at_Γ_with_the_longitudinal_shift_in_cm⁻¹": 157}, "notes_on_the_results": {"notes": ["Electronic permittivity ε∞, with the ions held: 7.15 in the plane of a and b and 2.72 along c, with a mean of 5.67. Well below the gap and above the vibrations, the mean gives a refractive index of 2.382, and the birefringence is 1.023, with the lower index for a field along c. In RPBE, whose gaps are usually too narrow, the least direct gap is only 0.72 eV, so the index and the figures that follow from it may be too large. In our tests r²SCAN's ε∞ was 7% above measurement in GaAs, but 29% in Cu₂O, whose band edge has d states.", "Born charges in e, as means over directions: Ni +1.39 (principal values +0.38, +1.90 and +1.90), I −0.70 (principal values −0.95, −0.95 and −0.19).", "Static permittivity, with the ions free and the cell held: 9.02 in the plane of a and b and 2.78 along c, with a mean of 6.94. Of the 1.27 that the ions add to the mean, 1.25 comes from the vibration at 129 cm⁻¹ (kinetic energy 81% Ni and 19% I). The polar vibrations' mean frequency, weighted by what each adds and taken over inverse squares, is 129 cm⁻¹.", "Optical vibrations at Γ, without the longitudinal shift, in cm⁻¹: 66 (×2), 111, 129* (×2), 155*. Those marked * are infrared-active. The lowest one's kinetic energy is 100% I, and the highest one's 81% Ni and 19% I. With the field that a long polar wave brings, the highest frequency in any direction is 157 cm⁻¹."], "on_the_method": {"caveats": ["In RPBE, whose gaps are usually too narrow, the least direct gap is only 0.72 eV, so the index and the figures that follow from it may be too large.", "Its layers, chains or molecules are all but unbound in this functional, so its volume probably depends on where the relaxation stopped."]}}, "run_times": {"this_calculation": ["Our DFT code, RPBE DFPT Γ-point phonons, permittivity and Born charges with their ground state (6 atoms, 196 k-points, 448-point k-mesh for the field's response in a reduced basis, spin-polarised): 5.7 min on 16 vCPUs (AMD EPYC)."]}}